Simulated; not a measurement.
{"formula": "C15H16N2O5", "space_group": "P2_1", "property": "Bader charges", "method": {"name": "r²SCAN+rVV10, with Bader's analysis of the density", "program": "our DFT code", "known_error": "In our tests on over 100 crystals, our DFT code's and VASP's mean charges of an element differed by 0.01 e in the median, and by about 0.3 e at most, in perchlorates, where our DFT code's match a calculation with all the electrons."}, "notes": ["Sites are numbered by element in the order of the structure's list, and are given only where an element's atoms differ by 0.05 e or more.", "A Bader charge is not an oxidation state: in a salt it's usually smaller, and in an alloy it also counts how the atoms share the space.", "Our own script averages the atoms' charges, and gives any maximum of the density on a bond between two like atoms of a non-metal or metalloid to those atoms.", "The remaining notes are on the crystal's structure and ground state.", "In a crystal of molecules, the gap in r²SCAN+rVV10 was typically 35 to 45% narrower than by G₀W₀ in our tests."], "structure": {"cell": {"a": 5.797, "b": 6.66, "c": 17.794, "beta": 95.37}, "sites": [["C", "2a", -0.0024, 0, 0.1625], ["C", "2a", 0.1118, 0.6051, 0.7163], ["C", "2a", 0.1067, 0.0524, 0.3176], ["C", "2a", 0.122, 0.898, 0.449], ["C", "2a", 0.1254, 0.32, 0.5666], ["C", "2a", 0.1663, 0.5783, 0.7934], ["C", "2a", 0.1631, 0.0844, 0.4009], ["C", "2a", 0.2152, 0.9455, 0.1957], ["C", "2a", 0.2618, 0.0636, 0.8584], ["C", "2a", 0.2692, 0.9712, 0.273], ["C", "2a", 0.288, 0.075, 0.7823], ["C", "2a", 0.3254, 0.4342, 0.1946], ["C", "2a", 0.3496, 0.4259, 0.1181], ["C", "2a", 0.4422, 0.9888, 0.9074], ["C", "2a", 0.4933, 0.007, 0.7555], ["H", "2a", 0.0429, 0.4834, 0.8977], ["H", "2a", 0.0548, 0.2048, 0.42], ["H", "2a", 0.1047, 0.114, 0.8807], ["H", "2a", 0.1531, 0.9378, 0.5086], ["H", "2a", 0.1501, 0.1352, 0.7434], ["H", "2a", 0.1681, 0.3824, 0.2167], ["H", "2a", 0.2381, 0.6708, 0.6822], ["H", "2a", 0.2123, 0.3686, 0.0785], ["H", "2a", 0.2593, 0.6803, 0.3808], ["H", "2a", 0.2748, 0.6176, 0.4719], ["H", "2a", 0.3356, 0.6208, 0.8195], ["H", "2a", 0.3437, 0.131, 0.4132], ["H", "2a", 0.3439, 0.888, 0.1608], ["H", "2a", 0.3814, 0.0652, 0.6522], ["H", "2a", 0.442, 0.9343, 0.2982], ["H", "2a", 0.4574, 0.7953, 0.4415], ["O", "2a", 0.1528, 0.1569, 0.6012], ["O", "2a", 0.2124, 0.9987, 0.0058], ["O", "2a", 0.2841, 0.4272, 0.5434], ["O", "2a", 0.4204, 0.444, 0.9681], ["O", "2a", 0.4777, 0.5091, 0.3191], ["N", "2a", 0.2887, 0.7363, 0.4345], ["N", "2a", 0.4093, 0.9765, 0.9868]], "relaxed_in": "r²SCAN+rVV10", "starting_structure": "a measured one from the Crystallography Open Database"}, "values": {"mean_charges_e": {"C": 0.17, "H": 0.19, "O": -0.96, "N": -0.42}, "charges_of_unlike_sites_e": {"C1": -0.03, "C2": -0.06, "C3": -0.05, "C4": 0.28, "C5": 1.75, "C6": -0.04, "C7": 0.02, "C8": -0.04, "C9": 0.02, "C10": -0.07, "C11": -0.01, "C12": 0.01, "C13": 0.01, "C14": 0.25, "C15": 0.53, "H1": 0.11, "H2": 0.03, "H3": 0.11, "H4": 0.09, "H5": 0.08, "H6": 0.09, "H7": 0.04, "H8": 0.13, "H9": 0.49, "H10": 0.51, "H11": 0.07, "H12": 0.04, "H13": 0.08, "H14": 0.64, "H15": 0.03, "H16": 0.52, "O1": -1.28, "O2": -0.5, "O3": -1.29, "O4": -0.51, "O5": -1.23, "N1": -1.17, "N2": 0.34}, "mean_basin_volumes_Å3": {"C": 9.6, "H": 5.2, "O": 17.1, "N": 10.1}}, "ground_state": {"method": "r²SCAN+rVV10", "program": "our DFT code", "energy_above_hull_meV_per_atom": 249, "magnetic_order": "none"}, "notes_on_the_results": {"notes": ["The basins leave out 2% of the cell, where the density is under 0.001 electrons per bohr³.", "The remaining notes are on the crystal's structure and ground state.", "Its volume ends 6% smaller than in the measured structure from which it began. The calculation leaves out thermal and zero-point expansion."]}, "run_times": {"this_property": ["Our DFT code, r²SCAN+rVV10 single point with Bader charges (76 atoms, 70 k-points): 58 s on 16 vCPUs (Intel Xeon)."]}}